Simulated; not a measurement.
{"material": "ScZn on GaN(10-10)", "family": "contacts to nitride semiconductors", "design": {"semiconductor": "GaN", "face": "(10-10)", "contact": "ScZn"}, "name": "ScZn on GaN(10-10)", "semiconductor": "GaN", "semiconductor_face": "(10-10)", "contact": "ScZn", "contact_structure": "relaxed from COD 1527719", "contact_space_group": "Pm-3m", "spin": "none, so any magnetic order is left out", "terminating_element": null, "segregated_element": null, "method": "Periodic cells of alternating semiconductor and contact, each with two interfaces and its own orientation of the contact, which takes the strain. The learned potential PET-MAD chose each cell's endings and arrangement. Our DFT code then relaxed all but the semiconductor's middle in r²SCAN (PAW, 480 eV). A barrier joins r²SCAN's Fermi level to the bulk's HSE06 band edges through the electrostatic potential in that middle, with spin–orbit coupling in the valence edge. It and the interface energy are means of the cell's two interfaces. The interface energy is against the bulk semiconductor and the strained contact, whose strain energy is the learned potential's, at the chemical potentials given, which are in the middle of any range that is left free, and against the pure element for any added atoms. That with no reservoir has each cell at the potentials that favour it least, of those that the two crystals allow. A relaxation has settled once its forces are under 0.12 eV/Å and the next step promises under 0.03 eV, or once they are under 0.35 eV/Å and two steps have gained under 0.03 eV.", "check_against_measurements": {"summary": "This method failed its comparison with measurements on such contacts. Against published electron barriers of 13 contacts on GaN and AlN, it was 1.16 eV off (root mean square), though studies of n-type and p-type layers differ by more than that among themselves. Within one study, the difference between two contacts was 1.00 eV off, which is worse than the 0.42 eV of predicting none. AlGaN₂, BN, most compounds and interface energies are unchecked. That comparison came before the search was made to favour stoichiometric faces, and a rerun of most of its cases was still worse than predicting none. The calculated gaps of GaN and AlN are 3.15 and 5.61 eV, against a measured 3.43 (Liu et al., MRS Proceedings) and 6.02 (Physical Review B 82, 075208, 2010). So these values are this method's, and aren't known to be a real contact's.", "properties": {}}, "notes": ["every interface is clean and at 0 K; the search lets the outer 3 to 4 Å of each crystal mix, which for a reactive metal can take up most or all of the contact, as that may be only 11 Å thick", "the search is short and can miss the lowest arrangement, and the barriers have no image lowering or band bending", "the k-mesh is shifted to leave out the zone's centre, so states at a band's very edge aren't sampled; a negative barrier means that the Fermi level lies in the band, and its size is rough", "VASP supplied the band edges' small steps from the k-mesh to the true extrema, and the spin–orbit shift", "in choosing the cells, any more or less N than a stoichiometric face has was priced at whichever end of the semiconductor's range of chemical potentials favours it least"], "caution": "Some of these results are doubtful; see the notes after them.", "electron_barrier_eV": 0.73, "hole_barrier_eV": 2.43, "hse06_band_gap_eV": 3.15, "interface_energy_J_per_m2": -1.33, "interface_energy_with_no_reservoir_J_per_m2": -0.37, "values_are": "means over the cells", "cells_without_a_result": 0, "barrier_standard_error_eV": 0.27, "barrier_standard_error_is": "from the 0.27 eV by which such a contact's cells usually scatter", "chemical_potentials_against_the_elements_eV": {"Ga": -0.65, "N": -0.65, "Sc": -0.43, "Zn": -0.43}, "cells": [{"contact_face": "(100)", "contact_strains_percent": [4.0, -4.3], "area_angstrom2": 66.2, "formula": "Ga62N69Sc32Zn24", "electron_barrier_eV": 0.73, "hole_barrier_eV": 2.43, "interface_energy_J_per_m2": -1.33, "k_mesh": [4, 4, 1], "largest_force_eV_per_angstrom": 0.111, "relaxation_settled": true, "thickest_mixed_layer_angstrom": 3.3, "contact_atoms": 56, "contact_atoms_over_3.6_angstrom_from_the_semiconductors": 31, "structure_from_the_learned_potential": {"lattice_angstrom": [[6.377, 0.0, 0.0], [0.0, 10.388, 0.0], [2.918, 0.807, 38.38]], "species": ["Zn", "Zn", "Zn", "Zn", "Zn", "Zn", "Ga", "Sc", "Sc", "N", "N", "Sc", "Sc", "Sc", "N", "N", "Sc", "Ga", "Sc", "N", "N", "N", "N", "Ga", "Ga", "N", "Ga", "Ga", "Ga", "N", "N", "Ga", "N", "N", "N", "Ga", "N", "N", "Ga", "Ga", "Ga", "Ga", "N", "Ga", "N", "Ga", "N", "Ga", "N", "Ga", "N", "Ga", "N", "Ga", "N", "Ga", "N", "Ga", "N", "Ga", "N", "Ga", "N", "Ga", "N", "Ga", "N", "Ga", "N", "Ga", "N", "Ga", "N", "Ga", "N", "Ga", "N", "Ga", "N", "Ga", "N", "Ga", "N", "Ga", "N", "Ga", "N", "Ga", "N", "Ga", "N", "Ga", "N", "Ga", "N", "Ga", "N", "Ga", "N", "Ga", "N", "Ga", "N", "Ga", "N", "Ga", "Ga", "Ga", "Ga", "N", "N", "N", "N", "N", "Ga", "N", "N", "Ga", "N", "Ga", "Ga", "Ga", "Ga", "Ga", "N", "Ga", "N", "N", "N", "N", "N", "Ga", "N", "Ga", "N", "Ga", "Ga", "Sc", "N", "N", "Ga", "Ga", "N", "N", "Sc", "N", "Sc", "Sc", "Sc", "Sc", "Sc", "Zn", "Zn", "Zn", "Zn", "Zn", "Zn", "Sc", "Sc", "Sc", "Sc", "Sc", "Sc", "Zn", "Zn", "Zn", "Zn", "Zn", "Zn", "Sc", "Sc", "Sc", "Sc", "Sc", "Sc", "Zn", "Zn", "Zn", "Zn", "Zn", "Zn", "Sc", "Sc", "Sc", "Sc", "Sc", "Sc"], "cartesian_positions_angstrom": [[5.051, 9.617, -13.592], [1.328, 9.61, -13.587], [1.823, 6.048, -13.234], [4.552, 6.05, -13.237], [4.936, 2.904, -12.423], [1.439, 2.913, -12.414], [3.179, 0.662, -12.606], [3.191, 8.215, -11.849], [6.376, 7.864, -11.832], [4.724, 3.153, -10.39], [1.657, 3.166, -10.388], [4.752, 5.209, -10.424], [1.621, 5.219, -10.421], [4.754, 0.133, -10.316], [4.787, 8.298, -10.314], [1.583, 8.292, -10.314], [1.624, 10.507, -10.309], [3.189, 2.618, -9.333], [0.004, 2.673, -9.277], [6.371, 5.785, -9.262], [3.187, 5.826, -9.229], [0.0, 0.606, -9.213], [3.188, 0.653, -9.15], [3.187, 7.738, -9.133], [6.371, 7.736, -9.12], [3.188, 3.217, -7.443], [3.189, 5.169, -7.377], [6.376, 10.405, -7.356], [6.376, 5.193, -7.34], [3.188, 8.442, -7.373], [6.376, 8.429, -7.363], [3.189, 10.416, -7.33], [0.0, 3.268, -7.291], [1.603, 5.836, -6.452], [4.772, 5.836, -6.451], [4.775, 2.602, -6.437], [1.588, 0.636, -6.43], [4.788, 0.636, -6.429], [1.602, 2.601, -6.437], [1.601, 7.783, -6.418], [4.776, 7.784, -6.417], [4.784, 0.007, -4.584], [4.782, 8.435, -4.61], [4.781, 5.192, -4.592], [4.772, 3.236, -4.606], [1.593, 0.007, -4.584], [1.594, 8.435, -4.61], [1.596, 5.192, -4.593], [1.604, 3.236, -4.607], [3.188, 7.792, -3.682], [3.188, 5.836, -3.682], [3.188, 2.599, -3.682], [3.188, 0.642, -3.682], [6.377, 7.792, -3.682], [6.377, 5.836, -3.682], [6.377, 2.599, -3.682], [6.377, 0.642, -3.682], [6.377, 0.002, -1.841], [6.377, 8.433, -1.841], [6.377, 5.196, -1.841], [6.377, 3.239, -1.841], [3.188, 0.002, -1.841], [3.188, 8.433, -1.841], [3.188, 5.196, -1.841], [3.188, 3.239, -1.841], [4.783, 7.792, -0.92], [4.783, 5.836, -0.92], [4.783, 2.599, -0.92], [4.783, 0.642, -0.92], [1.594, 7.792, -0.92], [1.594, 5.836, -0.92], [1.594, 2.599, -0.92], [1.594, 0.642, -0.92], [1.594, 0.002, 0.92], [1.594, 8.433, 0.92], [1.594, 5.196, 0.92], [1.594, 3.239, 0.92], [4.783, 0.002, 0.92], [4.783, 8.433, 0.92], [4.783, 5.196, 0.92], [4.783, 3.239, 0.92], [6.377, 7.792, 1.841], [6.377, 5.836, 1.841], [6.377, 2.599, 1.841], [6.377, 0.642, 1.841], [3.188, 7.792, 1.841], [3.188, 5.836, 1.841], [3.188, 2.599, 1.841], [3.188, 0.642, 1.841], [3.188, 0.002, 3.682], [3.188, 8.433, 3.682], [3.188, 5.196, 3.682], [3.188, 3.239, 3.682], [6.377, 0.002, 3.682], [6.377, 8.433, 3.682], [6.377, 5.196, 3.682], [6.377, 3.239, 3.682], [1.596, 7.799, 4.592], [1.6, 5.839, 4.591], [1.594, 2.598, 4.6], [1.594, 0.643, 4.616], [4.78, 7.802, 4.59], [4.775, 5.842, 4.577], [4.787, 2.595, 4.598], [4.782, 0.642, 4.614], [4.747, 5.185, 6.376], [1.623, 5.19, 6.4], [4.774, 10.396, 6.445], [1.602, 10.394, 6.447], [4.765, 8.443, 6.438], [1.601, 8.439, 6.442], [1.605, 3.234, 6.471], [4.799, 3.231, 6.471], [6.359, 5.877, 7.198], [6.37, 7.839, 7.322], [3.198, 5.814, 7.365], [6.376, 0.642, 7.389], [3.184, 7.781, 7.364], [3.187, 0.628, 7.4], [3.205, 2.576, 7.371], [0.018, 2.593, 7.391], [6.315, 5.322, 8.946], [6.361, 10.344, 9.203], [3.175, 5.176, 9.208], [6.356, 8.391, 9.204], [3.194, 10.323, 9.233], [3.176, 8.38, 9.222], [3.229, 3.206, 9.24], [0.049, 3.286, 9.319], [1.539, 5.817, 10.013], [1.591, 0.587, 10.144], [1.698, 2.48, 10.131], [4.774, 0.609, 10.148], [4.767, 7.756, 10.147], [4.806, 5.761, 10.18], [1.579, 7.755, 10.162], [4.791, 2.558, 10.193], [0.43, 4.564, 11.262], [1.525, 8.439, 11.975], [4.712, 8.356, 11.985], [1.28, 10.402, 12.042], [4.998, 10.361, 12.032], [4.879, 3.206, 12.068], [1.644, 3.228, 12.21], [4.435, 5.288, 12.329], [6.345, 5.74, 12.881], [6.324, 7.785, 13.147], [3.207, 2.203, 13.103], [3.112, 8.558, 13.245], [6.338, 2.235, 13.294], [1.652, 5.07, 13.852], [4.626, 0.195, 14.809], [1.388, 0.159, 14.959], [4.107, 6.617, 15.071], [4.255, 3.653, 15.285], [1.475, 7.131, 15.551], [1.418, 3.222, 15.63], [6.048, 8.776, 16.604], [6.094, 5.252, 16.693], [6.032, 1.669, 16.793], [3.033, 8.824, 16.736], [2.858, 5.229, 17.055], [3.014, 1.586, 16.848], [1.296, 10.312, 18.508], [1.225, 7.142, 18.381], [1.288, 3.373, 18.434], [4.561, 10.31, 18.592], [4.606, 7.046, 18.464], [4.534, 3.468, 18.474], [6.115, 8.681, 20.306], [6.139, 5.2, 20.04], [6.108, 1.714, 20.143], [2.916, 8.57, 20.193], [2.913, 5.296, 20.179], [2.922, 1.775, 20.174], [1.555, 10.425, 21.909], [1.195, 6.692, 21.996], [1.396, 3.603, 21.8], [4.295, 10.426, 21.904], [4.649, 6.695, 21.963], [4.458, 3.606, 21.779], [6.112, 8.69, 23.423], [6.102, 4.849, 23.71], [6.118, 1.716, 23.13], [2.926, 8.438, 23.418], [2.918, 5.206, 23.862], [2.937, 2.199, 23.75]]}, "structure_relaxed_in_r2scan": {"lattice_angstrom": [[6.377, 0.0, 0.0], [0.0, 10.388, 0.0], [2.939, 0.759, 38.309]], "species": ["Zn", "Zn", "Zn", "Zn", "Zn", "Zn", "Ga", "Sc", "Sc", "N", "N", "Sc", "Sc", "Sc", "N", "N", "Sc", "Ga", "Sc", "N", "N", "N", "N", "Ga", "Ga", "N", "Ga", "Ga", "Ga", "N", "N", "Ga", "N", "N", "N", "Ga", "N", "N", "Ga", "Ga", "Ga", "Ga", "N", "Ga", "N", "Ga", "N", "Ga", "N", "Ga", "N", "Ga", "N", "Ga", "N", "Ga", "N", "Ga", "N", "Ga", "N", "Ga", "N", "Ga", "N", "Ga", "N", "Ga", "N", "Ga", "N", "Ga", "N", "Ga", "N", "Ga", "N", "Ga", "N", "Ga", "N", "Ga", "N", "Ga", "N", "Ga", "N", "Ga", "N", "Ga", "N", "Ga", "N", "Ga", "N", "Ga", "N", "Ga", "N", "Ga", "N", "Ga", "N", "Ga", "N", "Ga", "Ga", "Ga", "Ga", "N", "N", "N", "N", "N", "Ga", "N", "N", "Ga", "N", "Ga", "Ga", "Ga", "Ga", "Ga", "N", "Ga", "N", "N", "N", "N", "N", "Ga", "N", "Ga", "N", "Ga", "Ga", "Sc", "N", "N", "Ga", "Ga", "N", "N", "Sc", "N", "Sc", "Sc", "Sc", "Sc", "Sc", "Zn", "Zn", "Zn", "Zn", "Zn", "Zn", "Sc", "Sc", "Sc", "Sc", "Sc", "Sc", "Zn", "Zn", "Zn", "Zn", "Zn", "Zn", "Sc", "Sc", "Sc", "Sc", "Sc", "Sc", "Zn", "Zn", "Zn", "Zn", "Zn", "Zn", "Sc", "Sc", "Sc", "Sc", "Sc", "Sc"], "cartesian_positions_angstrom": [[5.012, 9.589, -13.576], [1.362, 9.591, -13.569], [1.805, 6.105, -13.188], [4.58, 6.112, -13.217], [4.935, 2.877, -12.414], [1.44, 2.867, -12.411], [3.187, 0.615, -12.584], [3.188, 8.14, -11.794], [6.383, 7.901, -11.833], [4.72, 3.185, -10.378], [1.654, 3.179, -10.377], [4.756, 5.244, -10.456], [1.62, 5.241, -10.446], [4.762, 0.124, -10.347], [4.791, 8.305, -10.24], [1.588, 8.315, -10.232], [1.614, 10.515, -10.345], [3.188, 2.614, -9.344], [-0.002, 2.691, -9.289], [6.375, 5.771, -9.24], [3.19, 5.83, -9.223], [-0.002, 0.617, -9.204], [3.19, 0.645, -9.156], [3.188, 7.75, -9.107], [6.377, 7.734, -9.115], [3.188, 3.226, -7.429], [3.189, 5.175, -7.399], [6.377, 10.41, -7.377], [6.376, 5.194, -7.36], [3.189, 8.451, -7.336], [6.376, 8.432, -7.34], [3.189, 10.423, -7.351], [-0.0, 3.269, -7.274], [1.604, 5.841, -6.448], [4.773, 5.841, -6.447], [4.773, 2.604, -6.445], [1.588, 0.644, -6.427], [4.788, 0.644, -6.427], [1.604, 2.604, -6.446], [1.599, 7.788, -6.419], [4.778, 7.787, -6.419], [4.784, 0.007, -4.598], [4.783, 8.437, -4.593], [4.781, 5.192, -4.607], [4.773, 3.238, -4.595], [1.593, 0.008, -4.599], [1.594, 8.437, -4.593], [1.596, 5.192, -4.607], [1.604, 3.238, -4.595], [3.188, 7.792, -3.682], [3.188, 5.836, -3.682], [3.188, 2.599, -3.682], [3.188, 0.642, -3.682], [6.377, 7.792, -3.682], [6.377, 5.836, -3.682], [6.377, 2.599, -3.682], [6.377, 0.642, -3.682], [6.377, 0.002, -1.841], [6.377, 8.433, -1.841], [6.377, 5.196, -1.841], [6.377, 3.239, -1.841], [3.188, 0.002, -1.841], [3.188, 8.433, -1.841], [3.188, 5.196, -1.841], [3.188, 3.239, -1.841], [4.783, 7.792, -0.92], [4.783, 5.836, -0.92], [4.783, 2.599, -0.92], [4.783, 0.642, -0.92], [1.594, 7.792, -0.92], [1.594, 5.836, -0.92], [1.594, 2.599, -0.92], [1.594, 0.642, -0.92], [1.594, 0.002, 0.92], [1.594, 8.433, 0.92], [1.594, 5.196, 0.92], [1.594, 3.239, 0.92], [4.783, 0.002, 0.92], [4.783, 8.433, 0.92], [4.783, 5.196, 0.92], [4.783, 3.239, 0.92], [6.377, 7.792, 1.841], [6.377, 5.836, 1.841], [6.377, 2.599, 1.841], [6.377, 0.642, 1.841], [3.188, 7.792, 1.841], [3.188, 5.836, 1.841], [3.188, 2.599, 1.841], [3.188, 0.642, 1.841], [3.188, 0.002, 3.682], [3.188, 8.433, 3.682], [3.188, 5.196, 3.682], [3.188, 3.239, 3.682], [6.377, 0.002, 3.682], [6.377, 8.433, 3.682], [6.377, 5.196, 3.682], [6.377, 3.239, 3.682], [1.596, 7.798, 4.604], [1.6, 5.839, 4.584], [1.594, 2.596, 4.611], [1.594, 0.643, 4.604], [4.78, 7.801, 4.603], [4.775, 5.842, 4.569], [4.786, 2.594, 4.609], [4.782, 0.642, 4.602], [4.748, 5.188, 6.386], [1.619, 5.193, 6.413], [4.774, 10.399, 6.453], [1.601, 10.397, 6.455], [4.766, 8.445, 6.436], [1.6, 8.441, 6.438], [1.604, 3.237, 6.462], [4.798, 3.234, 6.461], [6.357, 5.881, 7.198], [6.37, 7.841, 7.345], [3.197, 5.823, 7.35], [6.376, 0.647, 7.373], [3.183, 7.786, 7.384], [3.188, 0.631, 7.387], [3.204, 2.58, 7.387], [0.017, 2.599, 7.406], [6.315, 5.319, 8.964], [6.362, 10.356, 9.217], [3.177, 5.18, 9.221], [6.359, 8.402, 9.202], [3.195, 10.333, 9.251], [3.177, 8.389, 9.219], [3.228, 3.214, 9.228], [0.051, 3.293, 9.285], [1.537, 5.822, 9.99], [1.588, 0.59, 10.124], [1.698, 2.484, 10.154], [4.778, 0.622, 10.132], [4.769, 7.763, 10.171], [4.802, 5.774, 10.16], [1.578, 7.756, 10.186], [4.798, 2.568, 10.195], [0.431, 4.557, 11.288], [1.538, 8.428, 11.984], [4.709, 8.38, 11.984], [1.299, 10.405, 12.057], [5.001, 10.384, 12.048], [4.904, 3.22, 12.042], [1.641, 3.172, 12.148], [4.455, 5.299, 12.359], [6.362, 5.764, 12.849], [6.318, 7.822, 13.183], [3.192, 2.165, 13.101], [3.114, 8.6, 13.253], [6.337, 2.195, 13.281], [1.657, 5.128, 13.893], [4.602, 0.211, 14.799], [1.395, 0.16, 14.953], [4.048, 6.612, 15.052], [4.193, 3.61, 15.319], [1.426, 7.114, 15.592], [1.479, 3.196, 15.591], [6.03, 8.789, 16.576], [6.062, 5.214, 16.676], [6.042, 1.684, 16.765], [3.02, 8.802, 16.763], [2.856, 5.268, 17.078], [3.011, 1.526, 16.884], [1.242, 10.308, 18.469], [1.146, 7.138, 18.364], [1.308, 3.352, 18.356], [4.627, 10.302, 18.567], [4.693, 7.05, 18.49], [4.513, 3.452, 18.418], [6.128, 8.679, 20.341], [6.153, 5.15, 20.011], [6.106, 1.764, 20.11], [2.928, 8.563, 20.123], [2.931, 5.312, 20.12], [2.922, 1.773, 20.144], [1.567, 10.439, 21.899], [1.205, 6.656, 21.949], [1.462, 3.618, 21.794], [4.31, 10.434, 21.882], [4.67, 6.662, 21.886], [4.42, 3.624, 21.767], [6.121, 8.677, 23.374], [6.121, 4.896, 23.673], [6.137, 1.778, 23.094], [2.941, 8.412, 23.284], [2.944, 5.145, 23.823], [2.95, 2.112, 23.748]]}}], "notes_on_the_results": {"notes": ["in cell 1 one or more of the contact's atoms have at least four N neighbours, as in their nitride, which the mixed layer's thickness can miss; the barrier is that of this reacted interface", "in cell 1 the two interfaces together hold much more N than the semiconductor's formula gives, as the search could add and remove atoms; a real contact with less N to draw on could have another barrier", "in its cell the two crystals have mixed, so the interface isn't abrupt: the barrier there is that of the mixed layer found, and not of the contact's own crystal and face, and the interface energy includes the heat of that reaction, as far as this thin cell and short search let it go", "the search could add or remove atoms at the chemical potentials given, as if from a reservoir, and the interface energy includes what that gained; had the two crystals been their only source, with pure elements left over, the same cells would give −0.37 J/m², or less if those elements reacted in turn"]}, "run_times": ["structure search with the learned potential PET-MAD (187 atoms): 671 s on 16 vCPUs (Intel Xeon).", "r²SCAN relaxation in our DFT code (187 atoms): 451 s on 16 vCPUs (Intel Xeon).", "r²SCAN single point in our DFT code (187 atoms): 3,386 s on 16 vCPUs (Intel Xeon)."]}